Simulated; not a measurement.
{"formula": "Si", "crystal": "Si", "space_group": "Fd-3m", "property": "how much a point defect lowers the lattice thermal conductivity", "of": {"defect": "Mg on Si's site", "site": "8a (0.125, 0.125, 0.125)", "charge": -1, "unpaired_electrons": 1, "masses_amu": {"Mg": 24.3, "Si": 28.1}, "1e20_per_cm3_as_percent_of_the_atoms": 0.2}, "method": {"programs": "VASP 6.6.1, with our own scripts for the relaxations and force constants", "steps": ["The defect's spin and starting structure were taken from a separate search of ours in VASP, among several structures.", "The aim was to relax it in r²SCAN in supercells of 64 and 216 sites, and in HSE06 and PBEsol in 64, in a uniform background charge, and to take its force constants from moving the nearby atoms by ±0.02 Å, for its scattering of phonons. The runs have a cutoff of 420 eV and one k-point, away from Γ, but for r²SCAN's relaxation in the small supercell, which has 4 symmetric ones."], "sites_in_the_supercells": {"small": 64, "large": 216}}, "no_result": "Relaxed in r²SCAN, in the small supercell with 4 symmetric k-points, its highest filled level lies only 0.05 eV below the lowest empty one of that spin. Its vibrations would then mix those levels, which force constants don't describe.", "structure": {"host": {"cell_in_Å": {"r²SCAN": {"a": 5.44}, "HSE06": {"a": 5.432}, "PBEsol": {"a": 5.436}}, "sites_in_r²SCAN": [["Si", "8a", 0.125, 0.125, 0.125]], "origin_choice": 2, "starting_structure": "a measured one from the Crystallography Open Database"}}, "notes": ["VASP prints its BRMIX warning once in a charged cell's first, rough run, since that starts from neutral atoms' density. That one is harmless."], "run_times": ["r²SCAN relaxation in VASP (64 atoms): 526 s on 32 vCPUs (Intel Xeon)."]}